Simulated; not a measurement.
{"reaction": "[La(H₂O)₉]³⁺ + C₆H₄O₂²⁻ ⇌ [La(C₆H₄O₂)(H₂O)₆]⁺ + 3 H₂O", "what": "Binding of C₆H₄O₂²⁻, to give La(III) with 1 × catecholate, at a net charge of +1", "ligand": {"name": "catecholate", "as_a_neutral_molecule": "C₆H₆O₂", "SMILES_without_its_movable_protons,_and_with_its_donors_numbered": "[O-:1]c1ccccc1[O-:2]"}, "about": "An equilibrium in water at 25 °C and infinite dilution, of the sort that decides what wet etches, cleans and polishes dissolve and keep in solution. A complex here has one central atom, and is given in its lowest form found, with whatever number of bound waters that has. Ions and ligands are crossed to fill series, so many of these species would really precipitate, polymerise or react further, or form too slowly to be seen, and none of that is considered.", "series": ["Binding of C₆H₄O₂²⁻, to give M(III) with 1 × catecholate, at a net charge of +1", "Binding of L, with a charge of −2, to give La(III) with 1 × L, at a net charge of +1", "Binding of C₆H₄O₂²⁻, to give La(III) with n × catecholate, at a net charge of +3 − 2n"], "method": {"solvent": "There are two models of the water, both inside a continuum. The fuller one gives each solute 12 explicit outer waters, beyond any that are bound to its centre. The other has no outer waters. The continuum has no hydrogen bonds, and hydrates small or highly charged ions too weakly, so without outer waters a reaction that neutralises charge is often too favourable by many powers of ten.", "structures": "The learned potential OrbMol-v2, with a cheap continuum and corrections from DFT, searched the number of bound waters, the donors, the protons' places, the shape and the conformation. The lowest forms were then relaxed in B3LYP-D4 by PySCF, in C-PCM water with SMD's radii, with def2-SVP on H to F, def2-TZVP on heavier atoms (less the main groups' f functions), and diffuse functions on N, chalcogens and halogens. They were ranked by their free energy in ωB97M-V, the main method, less 8 kJ/mol for each bound water, which is our estimate of its gain from outer waters. The lowest was given outer waters, as were any close second and any likely form with one or two more bound waters, which may last only among outer ones. The lowest of those was then taken, by that method and the potential's vibrations, or by DFT's own where those were in doubt. It's used in every method. The model with no outer waters uses the form from which that cluster was begun, which needn't be its own lowest. Except under its clusters, a species is described below as it is with no outer waters.", "outer_waters": "The learned potential searched about 250 arrangements of the outer waters on that form, and B3LYP-D4 relaxed the whole of the likeliest cluster in which the solute keeps its protons and ligands. Its vibrations are from one-sided differences of DFT's forces, less the potential's estimate of their anharmonic error. A solute X has the chemical potential of X(H₂O)₁₂, less that of (H₂O)₁₂ at a twelfth of the liquid's concentration. One minimum so stands for the liquid's many arrangements. Bound waters may come off as it relaxes, which leaves more than 12 outer ones, and those further ones are subtracted at water's own chemical potential. The solute's conformation isn't searched again among the waters, so it may keep an inner hydrogen bond that they would really open. A free ligand, or an ion with only water's ligands, usually has the mean of two or three independent searches. Any CCSD(T) value with outer waters is ωB97M-V's, plus what CCSD(T) changes in the reaction without them, in which each proton is for this counted as H₃O⁺ less H₂O. There is none if a species has another form among the waters.", "free_energies": "All methods share the terms for nuclear motion: a rigid rotor with B3LYP-D4's unscaled harmonic vibrations, from differences of its forces, with Grimme's free-rotor entropy for modes under about 100 cm⁻¹. Small imaginary wavenumbers, which waters' nearly free turns often give, count as real. The terms include the spin's multiplicity and the symmetry number, which for a complex and its clusters is that of its donors on the nearest ideal polyhedron, halved if it's chiral and its ligand isn't. A linear complex has the whole molecule's, if that is larger. Other forms, conformers and orbital degeneracy aren't counted. Solutes are at 1 mol/L, and water is the pure liquid.", "stand_ins": "So it searched again, with a closed-shell element standing in for the centre, for the forms and outer waters of [La(H₂O)₉]³⁺, and for the forms and outer waters of [La(C₆H₄O₂)(H₂O)₇]⁺. DFT relaxed both results with the real element, and the second was taken if it was clearly lower or a new form.", "energies": "Final energies are single points by PySCF, in the def2-TZVPD basis with density fitting, in SMD's continuum of water at 25 °C, with SMD18's radii for Br and I and at least 2 Å for each metal. Elements past Kr have def2's scalar-relativistic core potentials, and there is no other relativity, no spin–orbit coupling and no counterpoise correction. The second continuum is C-PCM, with 1.2 times the van der Waals radii (1.32 Å for H, and at least 2.4 Å for metals) and no surface tensions. The values in a vacuum are on the same structures. There most ions with two or more negative charges don't bind their last electrons, which only the basis holds in.", "water": "With outer waters, a water molecule's chemical potential is the step from (H₂O)₁₂ to (H₂O)₁₃, by the means of about 16 searches of each. Without them, it's that of one molecule in the continuum, at 55.34 mol/L.", "properties": "Charges, spins and Wiberg's bond orders are of ωB97M-V's orbitals in SMD, in intrinsic atomic orbitals that are built on the free atoms' Hartree–Fock orbitals. The frontier levels are that calculation's too, where the lowest empty one is often a diffuse state, and the dipole is about the centre of mass.", "tests": "Of 464 species that were searched again with twice the starts, 13 came out over 14 kJ/mol lower with outer waters, which is 2.5 powers of ten in a constant, and 13 as much higher. The largest fall was 25 kJ/mol. Of 925 searches of outer waters on ions that had several, 1 ended over 25 kJ/mol above their middle one, or the lower of two. Such a stray is left out, but wouldn't be noticed in a complex with a ligand, which nearly always has only one. In 189 reactions with no outer waters, ωB97M-V/def2-QZVPPD was 2.9 kJ/mol from the main method on average (4.2% of their free energies' mean size). In 189 reactions with no outer waters, ωB97M-V by Psi4 was 0.9 kJ/mol from the main method on average (1.3% of their free energies' mean size).", "runs": "The runs below include those on rival forms, whose warnings needn't apply to the forms that are used."}, "results": [{"model": "with 12 outer waters", "equation": "[La(H₂O)₉]³⁺ + C₆H₄O₂²⁻ ⇌ [La(C₆H₄O₂)(H₂O)₆]⁺ + 3 H₂O", "known_error": "Against 553 binding constants that were measured, or follow from measured constants, ωB97M-V's values with 12 outer waters were 2.5 powers of ten off on average (50% of their mean size), with a mean error of +1.8. The other methods' average misses were: PBE0-D3(BJ) 3.3, r²SCAN-D4 2.9, CCSD(T) 2.5 (on 131). Between like-charged cases that differ only in the ion or the ligand, the 2741 changes were off by 67% of their measured mean size, and 92% of the 1754 of a power of ten or more had the right sign. Within one oxidation state, the 2708 changes were off by 67% of their measured mean size, and 92% of the 1736 of a power of ten or more had the right sign. The check of ωB97M-V, whose marks were 2 powers of ten, 50% and 85%, was missed. For the 172 with a ligand that we class, like this one, as binding by two donors, the mean error was +2.3, with a standard deviation of 1.8. For the 22 with this case's charges, the mean error was +1.6, with a standard deviation of 1.7. For the 10 with this ion, the mean error was +0.7, with a standard deviation of 3.6. For the 9 with this ligand, the mean error was +2.7, with a standard deviation of 2.2.", "scatter": "Independent searches of one solute's outer waters scatter by about 6 kJ/mol, which here is a standard deviation of about 1.4 in the value.", "log₁₀ K of binding": {"ωB97M-V": 11.8, "PBE0-D3(BJ)": 14.4, "r²SCAN-D4": 11.5}, "agreement": "The 3 methods agree in sign, and span 2.9, or 25% of ωB97M-V's value. They share the structures and the model of the water, whose errors aren't in that spread."}, {"model": "with no outer waters", "equation": "[La(H₂O)₉]³⁺ + C₆H₄O₂²⁻ ⇌ [La(C₆H₄O₂)(H₂O)₇]⁺ + 2 H₂O", "known_error": "Against 553 binding constants that were measured, or follow from measured constants, ωB97M-V's values with no outer waters were 9.3 powers of ten off on average (185% of their mean size), with a mean error of +9.3. The other methods' average misses were: PBE0-D3(BJ) 10.0, r²SCAN-D4 10.1, LC-ωPBE-D3(BJ) 10.4, CCSD(T) 9.1 (on 188). Between like-charged cases that differ only in the ion or the ligand, the 2741 changes were off by 121% of their measured mean size, and 93% of the 1754 of a power of ten or more had the right sign. Within one oxidation state, the 2708 changes were off by 120% of their measured mean size, and 93% of the 1736 of a power of ten or more had the right sign. The check of ωB97M-V, whose marks were 2 powers of ten, 50% and 85%, was missed. For the 172 with a ligand that we class, like this one, as binding by two donors, the mean error was +9.8, with a standard deviation of 4.6. For the 22 with this case's charges, the mean error was +14.4, with a standard deviation of 6.3. For the 10 with this ion, the mean error was +6.9, with a standard deviation of 5.5. For the 9 with this ligand, the mean error was +15.7, with a standard deviation of 6.3.", "log₁₀ K of binding": {"ωB97M-V": 19.9, "PBE0-D3(BJ)": 20.8, "r²SCAN-D4": 20.3, "LC-ωPBE-D3(BJ)": 20.5}, "agreement": "The 4 methods agree in sign, and span 0.9, or 5% of ωB97M-V's value. They share the structures and the model of the water, whose errors aren't in that spread.", "in_another_continuum": {"ωB97M-V in C-PCM": 34.3}}], "free_energy's_parts_kJ_per_mol": {"ωB97M-V energy in a vacuum": -2349.6, "ωB97M-V SMD solvation": 2228.5, "B3LYP-D4 nuclear motion, with spin and symmetry": 7.5, "total with no outer waters": -113.6, "ωB97M-V change to the model with outer waters": 46.5, "total with 12 outer waters": -67.2}, "species": [{"species": "[La(H₂O)₉]³⁺", "spin": "singlet", "coordination_number": 9, "shape": "tricapped trigonal prismatic", "bonds_to_the_centre": [{"donor": "H₂O", "B3LYP-D4_lengths_Å": [2.641, 2.646, 2.65, 2.651, 2.655, 2.655, 2.656, 2.662, 2.664], "ωB97M-V_bond_orders": [0.26, 0.25, 0.25, 0.25, 0.25, 0.25, 0.24, 0.24, 0.24]}], "ωB97M-V_charges_e": {"La": 1.75, "H₂O, on average": 0.14}, "most_positive_proton": {"on": "O", "ωB97M-V_charge_e": 0.426, "B3LYP-D4_bond_length_Å": 0.97}, "ωB97M-V_levels_eV": {"highest filled": -12.187, "lowest empty": 0.184}, "ωB97M-V_dipole_D": 1.79, "ωB97M-V_SMD_solvation_energy_kJ_per_mol": -1807.2, "B3LYP-D4_zero_point_energy_kJ_per_mol": 554.2, "symmetry_number": 6, "searched": {"relaxations by the learned potential": 528, "constitutions ranked by DFT": 21, "forms that DFT began to relax": 13}, "other_forms": [{"form": "[La(H₂O)₈]³⁺", "spin": "singlet", "shape": "square antiprismatic", "donors": {"H₂O": 8}, "free_energy_above_it_with_no_outer_waters_kJ_per_mol": {"ωB97M-V": 7.3, "PBE0-D3(BJ)": 3.0, "r²SCAN-D4": 10.3, "LC-ωPBE-D3(BJ)": 1.9}}, {"form": "[La(H₂O)₁₀]³⁺", "spin": "singlet", "shape": "bicapped square antiprismatic", "donors": {"H₂O": 10}, "free_energy_above_it_with_no_outer_waters_kJ_per_mol": {"ωB97M-V": 26.3, "PBE0-D3(BJ)": 30.6, "r²SCAN-D4": 25.0, "LC-ωPBE-D3(BJ)": 33.5}}], "forms_compared_with_outer_waters": {"about": "Each is from its own search, and as DFT left it. Their free energies are by ωB97M-V and the learned potential's vibrations, and are unsure by about 10 kJ/mol. ", "forms": [{"form": "[La(H₂O)₉]³⁺", "spin": "singlet", "shape": "capped square antiprismatic", "donors": {"H₂O": 9}, "free_energy_kJ_per_mol": 0}, {"form": "[La(H₂O)₈]³⁺", "spin": "singlet", "shape": "dodecahedral", "donors": {"H₂O": 8}, "free_energy_kJ_per_mol": 6}]}, "its_clusters_with_outer_waters": [{"hydrogen_bonds_given_to_the_outer_waters": 17, "hydrogen_bonds_taken_from_them": 7, "ωB97M-V_charge_on_them_e": 0.63, "B3LYP-D4_bonds_to_the_centre_Å": {"H₂O": [2.608, 2.65, 2.668, 2.682, 2.689, 2.706, 2.726, 2.734, 2.77]}, "ωB97M-V_chemical_potential_less_that_with_no_outer_waters_kJ_per_mol": 7.0}, {"hydrogen_bonds_given_to_the_outer_waters": 17, "hydrogen_bonds_taken_from_them": 4, "ωB97M-V_charge_on_them_e": 0.75, "B3LYP-D4_bonds_to_the_centre_Å": {"H₂O": [2.608, 2.616, 2.645, 2.663, 2.668, 2.675, 2.704, 2.715, 2.719]}, "ωB97M-V_chemical_potential_less_that_with_no_outer_waters_kJ_per_mol": -7.0}]}, {"species": "C₆H₄O₂²⁻", "spin": "singlet", "ωB97M-V_most_negative_donor's_charge_e": -0.92, "ωB97M-V_levels_eV": {"highest filled": -6.271, "lowest empty": 1.374}, "ωB97M-V_dipole_D": 12.17, "ωB97M-V_SMD_solvation_energy_kJ_per_mol": -926.7, "B3LYP-D4_zero_point_energy_kJ_per_mol": 218.0, "symmetry_number": 2, "searched": {"relaxations by the learned potential": 132, "constitutions ranked by DFT": 1, "forms that DFT began to relax": 3}, "its_clusters_with_outer_waters": [{"hydrogen_bonds_given_to_the_outer_waters": 0, "hydrogen_bonds_taken_from_them": 6, "ωB97M-V_charge_on_them_e": -0.68, "ωB97M-V_chemical_potential_less_that_with_no_outer_waters_kJ_per_mol": -67.7}, {"hydrogen_bonds_given_to_the_outer_waters": 0, "hydrogen_bonds_taken_from_them": 6, "ωB97M-V_charge_on_them_e": -0.68, "ωB97M-V_chemical_potential_less_that_with_no_outer_waters_kJ_per_mol": -67.4}, {"hydrogen_bonds_given_to_the_outer_waters": 0, "hydrogen_bonds_taken_from_them": 6, "ωB97M-V_charge_on_them_e": -0.65, "ωB97M-V_chemical_potential_less_that_with_no_outer_waters_kJ_per_mol": -65.4}]}, {"species": "[La(C₆H₄O₂)(H₂O)₇]⁺", "spin": "singlet", "coordination_number": 9, "shape": "capped square antiprismatic", "bonds_to_the_centre": [{"donor": "phenolic O of C₆H₄O₂", "B3LYP-D4_lengths_Å": [2.473, 2.512], "ωB97M-V_bond_orders": [0.39, 0.34]}, {"donor": "H₂O", "B3LYP-D4_lengths_Å": [2.661, 2.665, 2.67, 2.687, 2.702, 2.741, 2.803], "ωB97M-V_bond_orders": [0.25, 0.24, 0.24, 0.23, 0.22, 0.2, 0.18]}], "ωB97M-V_charges_e": {"La": 1.67, "C₆H₄O₂": -1.37, "H₂O, on average": 0.1}, "most_positive_proton": {"on": "O", "ωB97M-V_charge_e": 0.425, "B3LYP-D4_bond_length_Å": 0.97}, "ωB97M-V_levels_eV": {"highest filled": -7.229, "lowest empty": 0.361}, "ωB97M-V_dipole_D": 19.81, "ωB97M-V_SMD_solvation_energy_kJ_per_mol": -443.8, "B3LYP-D4_zero_point_energy_kJ_per_mol": 659.1, "symmetry_number": 1, "searched": {"relaxations by the learned potential": 704, "constitutions ranked by DFT": 105, "forms that DFT began to relax": 19}, "other_forms": [{"form": "[La(C₆H₄O₂)(H₂O)₆]⁺", "spin": "singlet", "shape": "dodecahedral", "donors": {"phenolic O of C₆H₄O₂": 2, "H₂O": 6}, "free_energy_above_it_with_no_outer_waters_kJ_per_mol": {"ωB97M-V": 1.7, "PBE0-D3(BJ)": -0.4, "r²SCAN-D4": 4.2, "LC-ωPBE-D3(BJ)": -1.2}}, {"form": "[La(C₆H₄O₂)(H₂O)₅]⁺", "spin": "singlet", "shape": "capped octahedral", "donors": {"phenolic O of C₆H₄O₂": 2, "H₂O": 5}, "free_energy_above_it_with_no_outer_waters_kJ_per_mol": {"ωB97M-V": 0.5, "PBE0-D3(BJ)": -4.0, "r²SCAN-D4": 4.4, "LC-ωPBE-D3(BJ)": -6.6}}], "B3LYP-D4_harmonic_wavenumbers_cm⁻¹": "29 35 38 42 57 59 69 73 75 82 85 88 94 96 101 113 115 134 136 141 162 184 199 205 209 219 231 236 238 244 256 271 276 286 303 311 320 347 355 358 361 384 399 412 432 482 521 585 588 607 637 751 757 771 793 813 867 880 935 976 1044 1105 1140 1226 1285 1287 1347 1465 1510 1557 1562 1568 1569 1572 1572 1585 1606 1617 3154 3158 3169 3182 3333 3365 3567 3756 3760 3764 3764 3810 3811 3813 3835 3837 3841 3842", "B3LYP-D4_atoms_Å": "La 0.000 0.000 0.000; O -0.913 -1.989 1.233; C -0.157 -2.539 2.194; C -0.523 -3.710 2.875; C 0.293 -4.251 3.884; C 1.490 -3.616 4.223; C 1.873 -2.442 3.553; C 1.073 -1.885 2.541; O 1.407 -0.768 1.884; H -1.464 -4.197 2.602; H -0.015 -5.166 4.399; H 2.132 -4.028 5.007; H 2.809 -1.937 3.811; O -1.184 2.330 -0.547; O 0.101 0.415 -2.653; O 0.553 1.703 2.076; O -2.315 0.217 1.565; O -1.869 -1.531 -1.208; O 2.275 1.255 -0.576; O 1.525 -1.933 -1.021; H -1.943 2.562 0.011; H -1.505 2.413 -1.459; H 0.975 0.620 -3.020; H -0.236 -0.314 -3.197; H 1.218 2.388 1.911; H 1.055 0.902 2.372; H -2.024 -0.716 1.727; H -2.116 0.695 2.385; H -2.760 -1.155 -1.283; H -1.885 -2.092 -0.404; H 2.862 1.394 0.184; H 2.827 0.816 -1.242; H 1.705 -2.627 -0.366; H 1.158 -2.401 -1.788", "its_clusters_with_outer_waters": [{"its_form_in_this_cluster": {"form": "[La(C₆H₄O₂)(H₂O)₆]⁺", "spin": "singlet", "shape": "dodecahedral", "donors": {"phenolic O of C₆H₄O₂": 2, "H₂O": 6}}, "hydrogen_bonds_given_to_the_outer_waters": 11, "hydrogen_bonds_taken_from_them": 8, "ωB97M-V_charge_on_them_e": 0.12, "B3LYP-D4_bonds_to_the_centre_Å": {"phenolic O of C₆H₄O₂": [2.475, 2.492], "H₂O": [2.619, 2.651, 2.692, 2.713, 2.713, 2.731]}, "ωB97M-V_chemical_potential_less_that_with_no_outer_waters_kJ_per_mol": -38.4}], "the_first_cluster's_B3LYP-D4_atoms_Å": "La 0.000 0.000 0.000; O -0.723 -1.195 2.064; C 0.203 -1.522 2.988; C -0.123 -2.148 4.198; C 0.878 -2.490 5.124; C 2.214 -2.207 4.836; C 2.557 -1.580 3.627; C 1.571 -1.229 2.690; O 1.841 -0.635 1.526; H -1.174 -2.367 4.407; H 0.604 -2.978 6.064; H 3.000 -2.470 5.550; H 3.602 -1.356 3.394; O -1.977 1.763 -0.081; O -0.259 0.503 -2.672; O 0.374 2.098 1.679; O -2.966 0.002 2.926; O -2.222 -1.390 -0.704; O 2.186 1.197 -1.017; O 0.936 -2.250 -0.959; H -2.866 1.346 -0.047; H -1.922 2.302 -0.899; H 0.596 0.255 -3.086; H -0.929 -0.105 -3.062; H 0.555 2.800 1.000; H 1.200 1.996 2.177; H -2.141 -0.482 2.644; H -2.642 0.912 3.113; H -2.993 -0.882 -0.341; H -2.204 -2.223 -0.180; H 2.987 0.894 -0.522; H 2.318 0.888 -1.935; H 0.856 -3.037 -0.362; H 0.686 -2.531 -1.874; O -4.099 0.150 0.469; H -5.080 0.081 0.443; H -3.813 0.088 1.420; O -1.800 2.517 3.351; H -1.026 2.424 2.748; H -2.318 3.246 2.977; O 4.092 -0.063 0.446; H 4.761 0.306 1.040; H 3.290 -0.326 1.014; O 0.687 -4.292 0.832; H -0.263 -4.109 1.031; H 1.162 -3.971 1.615; O 3.590 -1.834 -1.673; H 3.960 -1.243 -0.983; H 2.698 -2.065 -1.323; O -1.857 -3.365 1.176; H -1.495 -2.536 1.624; H -2.558 -3.707 1.750; O -2.020 -1.473 -3.379; H -2.856 -1.436 -3.867; H -2.249 -1.535 -2.415; O 2.283 -0.306 -3.497; H 2.816 -0.010 -4.250; H 2.880 -0.862 -2.927; O 0.481 -2.657 -3.628; H 1.060 -1.892 -3.813; H -0.432 -2.301 -3.690; O -6.856 -0.044 0.285; H -7.321 0.675 0.742; H -7.211 -0.853 0.687; O -1.077 3.068 -2.330; H -0.762 2.185 -2.644; H -1.448 3.523 -3.100; O 0.979 3.642 -0.486; H 0.229 3.604 -1.119; H 1.537 2.878 -0.755"}], "run_times": ["a search by a learned potential (OrbMol-v2, with a cheap continuum), with single points by B3LYP-D4 in C-PCM water in PySCF, 3 runs (3 to 31 atoms): 18 to 610 s each on 8 vCPUs (AMD EPYC).", "relaxation of the likeliest forms by B3LYP-D4 in C-PCM water, in PySCF, 5 runs (25 to 31 atoms): 251 to 1,680 s each on 8 vCPUs (AMD EPYC, Intel Xeon).", "a search by a learned potential (OrbMol-v2, with a cheap continuum), with single points and forces by B3LYP-D4 in C-PCM water in PySCF, 3 runs (31 to 40 atoms): 472 to 2,438 s each on 8 vCPUs (AMD EPYC).", "a search by a learned potential (OrbMol-v2, with a cheap continuum and a closed-shell stand-in for the centre), with single points by B3LYP-D4 in C-PCM water in PySCF (28 atoms): 480 s on 8 vCPUs (AMD EPYC).", "a search by a learned potential (OrbMol-v2, with a cheap continuum and a closed-shell stand-in for the centre), with single points and forces by B3LYP-D4 in C-PCM water in PySCF, 3 runs (31 to 37 atoms): 455 to 3,072 s each on 8 vCPUs (AMD EPYC, Intel Xeon).", "relaxation of the likeliest forms by B3LYP-D4 in C-PCM water, in PySCF, 2 runs (3 to 12 atoms): 17 to 85 s each on 4 vCPUs (AMD EPYC).", "vibrations by B3LYP-D4 in C-PCM water, in PySCF, 2 runs (3 to 12 atoms): 5 to 221 s each on 4 vCPUs (AMD EPYC).", "def2-TZVPD single points in PySCF, in four functionals in SMD water, and in ωB97M-V also in C-PCM and a vacuum, 6 runs (3 to 28 atoms): 11 to 961 s each on 4 vCPUs (AMD EPYC, Intel Xeon).", "def2-TZVPD single points in PySCF, with no result as it ran out of memory, 2 runs: 41 to 49 s each on 4 vCPUs (AMD EPYC, Intel Xeon).", "def2-TZVPD single points in PySCF, in four functionals in SMD water, and in ωB97M-V also in C-PCM and a vacuum, 7 runs (28 to 37 atoms): 718 to 2,412 s each on 8 vCPUs (AMD EPYC, Intel Xeon).", "vibrations by B3LYP-D4 in C-PCM water, in PySCF, 6 runs (25 to 31 atoms): 797 to 1,578 s each on 16 vCPUs (AMD EPYC, Intel Xeon).", "a search of outer waters by a learned potential (OrbMol-v2, with a cheap continuum), 8 runs (48 to 70 atoms): 668 to 2,229 s each on 32 vCPUs (AMD EPYC, Intel Xeon).", "relaxation with outer waters by B3LYP-D4 in C-PCM water, in PySCF, 11 runs (48 to 64 atoms): 545 to 1,263 s each on 16 vCPUs (AMD EPYC, Intel Xeon).", "a search of outer waters by a learned potential (OrbMol-v2, with a cheap continuum), with a closed-shell stand-in for the centre, 5 runs (61 to 70 atoms): 1,634 to 3,139 s each on 32 vCPUs (AMD EPYC).", "def2-TZVPD single points in PySCF, in three functionals in SMD water, 4 runs (61 to 64 atoms): 777 to 1,331 s each on 32 vCPUs (AMD EPYC, Intel Xeon).", "vibrations with outer waters by B3LYP-D4 in C-PCM water, in PySCF, 17 runs (48 to 70 atoms): 985 to 4,097 s each on 32 vCPUs (AMD EPYC, Intel Xeon).", "def2-TZVPD single points in PySCF, in three functionals in SMD water, 3 runs (48 atoms): 778 to 1,150 s each on 16 vCPUs (AMD EPYC, Intel Xeon).", "relaxation of the likeliest forms by B3LYP-D4 in C-PCM water, in PySCF, 3 runs (37 atoms): 235 to 3,098 s each on 16 vCPUs (AMD EPYC, Intel Xeon).", "vibrations by B3LYP-D4 in C-PCM water, in PySCF (34 atoms): 1,304 s on 32 vCPUs (AMD EPYC).", "relaxation with outer waters by B3LYP-D4 in C-PCM water, in PySCF, 2 runs (70 atoms): 1,250 to 2,561 s each on 32 vCPUs (AMD EPYC, Intel Xeon).", "def2-TZVPD single points in PySCF, in three functionals in SMD water (70 atoms): 1,820 s on 60 vCPUs (AMD EPYC)."]}